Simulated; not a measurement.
{"formula": "Sr3Al2WO9", "space_group": "P-3m1", "property": "orbital make-up of the electronic states", "method": {"name": "r²SCAN, with Löwdin's projections of the states", "program": "our DFT code", "known_error": "In our tests on 61 crystals, our DFT code and VASP agreed within 0.05 eV on a centre and 1 point on a share nine times in ten, but another choice of orbitals often changes a share by 10 to 60% of itself, and typically moves a centre by 0.1 eV, or by 0.3 for an early metal's d and 0.7 for a metal's p."}, "notes": ["Our DFT code projects the states on free atoms' orbitals, made orthogonal by Löwdin's method, and our own script averages over energy, so counts and shares are approximate.", "A shell's centre is the mean energy of the middle 80% of its filled states, over all its element's atoms, and its marks are the means around their 10% and 90% points. Its count includes its share of the bonds, so a formally empty shell has one too.", "What a shell has below the lowest energy that is counted, as in the 2s bands of N, O and F, is left out, so its count can be short.", "Energies are from the valence-band top, and states are counted down to −12 eV. A shell may have gaps between its marks, so its centre is a mean and needn't be a level. Weight in a distant band can pull a mark far out, and the centre too.", "The shares of the highest filled and the lowest empty state are means over any states that are degenerate with them. Those within 0.3 eV can differ, since a flatter band nearby can outweigh that state.", "The rest of the states lies in shells that aren't named, such as most elements' outer s, or in no orbital, as between the atoms. Most metals' empty p shells aren't projected on, so their neighbours' counts and shares take in part of that weight.", "The empty d shell of Sr is projected on for the shares, and not for the counts.", "The d shell of Sr is wide enough to take in part of the neighbours' states, so its weight in the filled states can be too high.", "These states are calculated without spin–orbit coupling, which would split W 5d.", "The remaining notes are on the crystal's structure and ground state.", "The gap in r²SCAN is typically 20 to 30% too narrow, by our tests.", "With spin–orbit coupling a gap in r²SCAN is usually too narrow, so it needn't be nearer the real one than the gap without."], "structure": {"cell": {"a": 5.426, "c": 6.684}, "sites": [["Sr", "1a", 0, 0, 0], ["Sr", "2d", "1/3", "2/3", 0.3143], ["Al", "2d", "1/3", "2/3", 0.8522], ["W", "1b", 0, 0, 0.5], ["O", "3e", 0.5, 0, 0], ["O", "6i", 0.1669, 0.8331, 0.6651]], "relaxed_in": "r²SCAN", "starting_structure": "a calculated one from the Alexandria database"}, "values": {"filled_shells": {"Al 3p": {"electrons_per_atom": 0.7, "centre_eV": -4.33, "lower_mark_eV": -6.2, "upper_mark_eV": -2.1}, "W 5d": {"electrons_per_atom": 3.1, "centre_eV": -5.3, "lower_mark_eV": -6.5, "upper_mark_eV": -3.8}, "O 2p": {"electrons_per_atom": 5.1, "centre_eV": -2.84, "lower_mark_eV": -5.7, "upper_mark_eV": -0.9}}, "shares_within_0.3_eV_of_the_valence_band_top_percent": {"O 2p": 96, "Sr 4d": 3, "the rest": 1}, "shares_within_0.3_eV_of_the_conduction_band_bottom_percent": {"W 5d": 63, "O 2p": 27, "Sr 4d": 5, "Al 3p": 1, "the rest": 4}, "shares_of_the_highest_filled_state_percent": {"O 2p": 99, "the rest": 1}, "shares_of_the_lowest_empty_state_percent": {"W 5d": 62, "O 2p": 25, "Sr 4d": 5, "Al 3p": 2, "the rest": 6}}, "ground_state": {"method": "r²SCAN", "program": "our DFT code", "energy_above_hull_meV_per_atom": 0, "magnetic_order": "none"}, "run_times": {"this_property": ["Our DFT code, r²SCAN single point with density of states, 2 runs (15 atoms, 144 k-points, 1,296-point k-mesh for the density of states): 14 s each on 16 vCPUs (AMD EPYC).", "Of these, the runs added for the analysis of the shells (methods run: r²SCAN) used 3.7 vCPU-minutes.", "Of these, the runs added for the analysis of the band edges (methods run: r²SCAN) used 3.7 vCPU-minutes.", "A calculation may also rest on runs that weren't added for it."]}}